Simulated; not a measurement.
{"formula": "Zn2GaSbO6", "space_group": "R3", "property": "spin–orbit splittings at the band edges", "method": {"name": "r²SCAN with spin–orbit coupling", "program": "dft", "known_error": "In our tests on 11 semiconductors with no atom heavier than tellurium, r²SCAN's split-off energies were typically 5% under the measured ones (in Carrier and Wei, arXiv:cond-mat/0403409), while its gaps are usually too narrow, and its spin splittings have had only one test against measurement (Sakano et al., arXiv:1205.3005)."}, "notes": ["The bands, and so the gap, were made self-consistent with spin–orbit coupling, with no atom moved.", "Coordinates of k are in the reciprocal axes of the conventional cell.", "The remaining notes are on the crystal's structure and ground state.", "The gap of an oxide of Zn, Cd, In or tetravalent Sn in r²SCAN is often half the real one."], "values": {"r²SCAN_gap_without_the_coupling_eV": 2.25, "r²SCAN_gap_with_the_coupling_eV": 2.24, "valence_top_at": "near k = (0, 0, 0.13)", "conduction_bottom_at": "Γ", "valence_spin_splitting_meV": 7, "valence_spin_splitting_coefficient_α_eV_Å": 0.07, "conduction_spin_splitting_meV": 0, "conduction_spin_splitting_coefficient_α_eV_Å": "under 0.05"}, "structure": {"cell": {"a": 5.153, "c": 13.606}, "sites": [["Zn", "3a", 0, 0, 0], ["Zn", "3a", 0, 0, 0.4988], ["Ga", "3a", 0, 0, 0.2207], ["Sb", "3a", 0, 0, 0.7173], ["O", "9b", 0.0441, 0.3502, 0.7903], ["O", "9b", 0.0438, 0.6926, 0.2902]], "relaxed_in": "r²SCAN", "starting_structure": "a calculated one from the Alexandria database"}, "ground_state": {"method": "r²SCAN", "program": "dft", "energy_above_hull_meV_per_atom": 42, "magnetic_order": "none"}, "notes_on_the_results": {"notes": ["Without the coupling, neither edge is a threefold level that lies clear of the other bands, so no split-off energy is given.", "Spins at the valence edge: the band's two branches lie 7.5 meV apart. The edge lies 0.058 Å⁻¹ from Γ, where time reversal makes them meet, and 2.8 meV higher than the band there. Near Γ they part by 2αk, with a linear coefficient α of 0.07 eV Å along [0 0 1] and next to nothing across it. The spins keep mostly to one axis, along [0 0 1]. Their component along it makes up 100% of their squared length, with each direction of k weighted by its splitting squared. But the spin–orbit field that splits the branches keeps less to one axis than the spins do, since they follow it more fully along some axes than along others. The field's share, which is the largest α² over the sum of α² along α's three principal axes, is 88%, and counts as the overall share. Rashba's pattern makes up 0% of the spins' squared length, with the same weights.", "Spins at the conduction edge: the band's two branches lie within 1 meV of each other. Near Γ they have no splitting that is linear in k, or one with a coefficient under 0.05 eV Å."]}, "run_times": {"this_property": ["r²SCAN+SOC single point with band energies (10 atoms, 98 k-points, with a search for the band edges over many further k-points): 19 s on 16 vCPUs (AMD EPYC)."]}}